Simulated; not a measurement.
{"formula": "C6H8AgBF4N4", "space_group": "P-1", "property": "Bader charges", "method": {"name": "r²SCAN+rVV10, with Bader's analysis of the density", "program": "our DFT code", "known_error": "In our tests on over 100 crystals, our DFT code's and VASP's mean charges of an element differed by 0.01 e in the median, and by about 0.3 e at most, in perchlorates, where our DFT code's match a calculation with all the electrons."}, "notes": ["Sites are numbered by element in the order of the structure's list, and are given only where an element's atoms differ by 0.05 e or more.", "A Bader charge is not an oxidation state: in a salt it's usually smaller, and in an alloy it also counts how the atoms share the space.", "Our own script averages the atoms' charges, and gives any maximum of the density on a bond between two like atoms of a non-metal or metalloid to those atoms.", "The remaining notes are on the crystal's structure and ground state.", "r²SCAN+rVV10 puts Cu's and Ag's filled d levels too high, so such a compound's gap is typically 0.6 to 1.1 eV too narrow, and can close."], "structure": {"cell": {"a": 5.125, "b": 7.8, "c": 12.433, "alpha": 77.89, "beta": 88.11, "gamma": 89.76}, "sites": [["Ag", "1a", 0, 0, 0], ["Ag", "1g", 0, 0.5, 0.5], ["B", "2i", 0.0717, 0.1079, 0.6989], ["C", "2i", 0.3075, 0.3086, 0.0311], ["C", "2i", 0.3376, 0.3271, 0.9181], ["C", "2i", 0.3453, 0.3447, 0.3296], ["C", "2i", 0.4957, 0.531, 0.6378], ["C", "2i", 0.4614, 0.185, 0.3706], ["C", "2i", 0.4745, 0.7868, 0.9256], ["N", "2i", 0.2959, 0.6094, 0.5809], ["N", "2i", 0.3263, 0.782, 0.5766], ["N", "2i", 0.3212, 0.8241, 0.0067], ["N", "2i", 0.4385, 0.7532, 0.1008], ["H", "2i", 0.1489, 0.3562, 0.0756], ["H", "2i", 0.2191, 0.3889, 0.8509], ["H", "2i", 0.1705, 0.3668, 0.283], ["H", "2i", 0.1921, 0.8678, 0.5388], ["H", "2i", 0.4117, 0.0536, 0.3643], ["H", "2i", 0.3572, 0.7691, 0.1736], ["H", "2i", 0.4217, 0.8325, 0.8413], ["H", "2i", 0.5139, 0.3904, 0.6517], ["F", "2i", 0.0456, 0.1009, 0.587], ["F", "2i", 0.0209, 0.0471, 0.2342], ["F", "2i", 0.075, 0.7491, 0.2788], ["F", "2i", 0.3346, 0.133, 0.7177]], "relaxed_in": "r²SCAN+rVV10", "starting_structure": "a measured one from the Crystallography Open Database"}, "values": {"mean_charges_e": {"Ag": 0.63, "B": 2.52, "C": 0.3, "N": -0.81, "H": 0.22, "F": -0.87}, "charges_of_unlike_sites_e": {"C1": -0.01, "C2": 0.42, "C3": -0.02, "C4": 0.46, "C5": 0.43, "C6": 0.49, "N1": -0.76, "N2": -0.86, "N3": -0.76, "N4": -0.86, "H1": 0.09, "H2": 0.13, "H3": 0.1, "H4": 0.53, "H5": 0.15, "H6": 0.53, "H7": 0.13, "H8": 0.14}, "mean_basin_volumes_Å3": {"Ag": 21.7, "B": 1.0, "C": 10.6, "N": 12.6, "H": 5.2, "F": 15.3}}, "ground_state": {"method": "r²SCAN+rVV10", "program": "our DFT code", "energy_above_hull_meV_per_atom": 230, "magnetic_order": "none"}, "notes_on_the_results": {"notes": ["The remaining notes are on the crystal's structure and ground state.", "Its volume ends 11% smaller than in the measured structure from which it began. The calculation leaves out thermal and zero-point expansion."]}, "run_times": {"this_property": ["Our DFT code, r²SCAN+rVV10 single point with Bader charges (48 atoms, 96 k-points): 63 s on 16 vCPUs (Intel Xeon)."]}}